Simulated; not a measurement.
{"formula": "BiP4O12", "space_group": "C2/c", "property": "Bader charges", "method": {"name": "r²SCAN, with Bader's analysis of the density", "program": "our DFT code", "known_error": "In our tests on over 100 crystals, our DFT code's and VASP's mean charges of an element differed by 0.01 e in the median, and by about 0.3 e at most, in perchlorates, where our DFT code's match a calculation with all the electrons."}, "notes": ["Sites are numbered by element in the order of the structure's list, and are given only where an element's atoms differ by 0.05 e or more.", "A Bader charge is not an oxidation state: in a salt it's usually smaller, and in an alloy it also counts how the atoms share the space.", "Our own script averages the atoms' charges, and gives any maximum of the density on a bond between two like atoms of a non-metal or metalloid to those atoms.", "The values leave out spin–orbit coupling.", "The remaining notes are on the crystal's structure and ground state.", "r²SCAN can choose the wrong magnetic order, or give one to a crystal that really has none."], "caution": "The crystal's structure or ground state is in some doubt; see the notes after the results.", "values": {"mean_charges_e": {"Bi": 2.42, "P": 3.88, "O": -1.49}, "charges_of_unlike_sites_e": {"O1": -1.47, "O2": -1.45, "O3": -1.44, "O4": -1.44, "O5": -1.59, "O6": -1.58}, "mean_basin_volumes_Å3": {"Bi": 14.5, "P": 2.8, "O": 15.8}}, "structure": {"cell": {"a": 16.011, "b": 7.117, "c": 9.341, "beta": 124.94}, "sites": [["Bi", "4e", 0, 0.2095, 0.25], ["P", "8f", 0.1399, 0.4725, 0.1224], ["P", "8f", 0.1452, 0.1319, 0.6901], ["O", "8f", 0.0647, 0.4871, 0.4332], ["O", "8f", 0.0617, 0.0576, 0.6989], ["O", "8f", 0.1234, 0.3037, 0.1996], ["O", "8f", 0.1373, 0.1111, 0.5223], ["O", "8f", 0.1569, 0.3501, 0.7403], ["O", "8f", 0.2487, 0.4491, 0.1534]], "relaxed_in": "r²SCAN", "starting_structure": "a calculated one from the Materials Project"}, "ground_state": {"method": "r²SCAN", "program": "our DFT code", "energy_above_hull_meV_per_atom": 58, "magnetic_order": "ferromagnetic", "kind_of_order_is_decided_in_this_method": false}, "notes_on_the_results": {"notes": ["The remaining notes are on the crystal's structure and ground state.", "Learned potentials relaxed some other structures of this formula and put them higher, and DFT didn't calculate them, so one may still be lower.", "The magnetic order is undecided, since a rougher run with opposed spins, which are slight within the atomic spheres, ended near or below parallel spins and wasn't followed up.", "In r²SCAN, a gap as narrow as this crystal's is often half the real one, or less.", "By the formula's charges, its Bi has a partly filled s shell, so in the real crystal those ions may split into two valences, and have no moments. In our tests the lowest forms of BaBiO₃, SrBiO₃ and BiO₂ had two Bi sites and no moments."]}, "run_times": {"this_property": ["Our DFT code, r²SCAN single point with Bader charges (34 atoms, 96 k-points, spin-polarised): 63 s on 16 vCPUs (AMD EPYC)."]}}